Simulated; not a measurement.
{"formula": "WOBr4", "space_group": "I4", "property": "point defect", "of": {"defect": "interstitial H"}, "method": {"name": "DD-RSH-CAM supercell at one k-point, with the atoms held where r²SCAN+rVV10 left them after a search in PBEsol, and corrected for its size", "program": "VASP 6.6.1, with our DFT code for the band gap and the permittivities, and pydefect 0.10.1 for the correction"}, "notes": ["Charges from +1 to −1 were calculated, in a supercell of 48 atoms whose images lie 11.9 Å apart. There, at one mean-value k-point, away from Γ, VASP relaxed eleven defect structures with PBEsol, and then, with r²SCAN+rVV10, the best at each charge that the defect held. A relaxation stops, often at its first step in the second functional, once it is predicted to gain under 4 meV more in the first or 8 meV in the second, and that gain is counted. One that runs out of steps may have up to 50 meV left. The size correction (after Kumagai and Oba) uses a static permittivity of 8.2 to 9.4 by axis.", "Only its likeliest places were calculated, so a lower one may have been missed. Only the nearest neighbours are listed, so longer bonds may be left out.", "The remaining notes are on the crystal's structure and ground state.", "The gap of a halide in r²SCAN+rVV10 is typically 25 to 35% too narrow, by our tests.", "With spin–orbit coupling a gap in r²SCAN+rVV10 is usually too narrow, so it needn't be nearer the real one than the gap without."], "caution": "Some of these results are doubtful; see the notes after them.", "structure": {"cell": {"a": 9.03, "c": 3.85}, "sites": [["W", "2a", 0, 0, 0], ["O", "2a", 0, 0, 0.4557], ["Br", "8c", 0.0715, 0.7388, 0.9377]], "relaxed_in": "r²SCAN+rVV10", "starting_structure": "a calculated one from the Materials Project"}, "values": {"host_band_gap_eV": 2.27, "stable_charges": null, "transition_levels": [{"charges": "+1/0", "above_valence_band_eV": null, "below_conduction_band_eV": null}]}, "ground_state": {"method": "r²SCAN+rVV10", "program": "our DFT code", "energy_above_hull_meV_per_atom": 0, "magnetic_order": "none"}, "notes_on_the_results": {"notes": ["VASP then ran DD-RSH-CAM on three of the defect's structures and on the perfect cell, with the atoms held. Those are the states that were stable in r²SCAN or might become so, and the hybrid hasn't tested any other charge. The valence-band top is the perfect cell's highest level, moved by r²SCAN's step from its k-point to the true top, and the gap of 2.3 eV is DD-RSH-CAM's by our DFT code. These values leave out spin–orbit coupling, which narrows the ground state's gap by 0.21 eV. DD-RSH-CAM's share of exact exchange falls from 100% at short range to 16% at long range, which is the inverse of the crystal's electronic permittivity, and is half way between at 0.4 Å. Where a band edge is made of d levels whose shell isn't full, DD-RSH-CAM's gap can be far too wide: by 1 to 3 eV in the monoxides from MnO to NiO (Liu et al., 2020, J. Phys.: Condens. Matter 32, 015502). In our tests it is 0.7 eV too wide in TiO₂, whose shell is empty, and in LiCoO₂, whose cobalt has no moment, it is 6.5 eV where HSE06 gives 4.2.", "The study in r²SCAN has these doubts. At a charge of +1 the search missed a lower structure, that of the next charge, so its energy and levels aren't settled. That charge may be the lowest in mid-gap, so the energy there isn't settled. The hybrid ran only on its structures, so a level beside a charge of +1 isn't settled here either.", "As the Fermi level rises through the gap, the defect's charge seems to go from +1 to 0. (+1/0) isn't settled, and came out 1.51 eV above the valence-band top and 0.77 eV below the conduction-band bottom. No negative state was found to be stable in the gap.", "Counting from the valence-band top, the study from r²SCAN+rVV10's energies, in HSE06's gap of 1.8 eV, has (+1/0) at 1.54 eV. That puts (+1/0) 0.26 eV below HSE06's conduction-band bottom. Not all of that study's levels are settled.", "At a charge of +1, it has 1 O at 0.98 Å. At a charge of 0, with one unpaired electron and 72% of the atoms' spin on one W, it has 2 Br at 1.67 to 1.73 Å.", "At a charge of +1, DD-RSH-CAM leaves a force of 1.3 eV/Å, net of any in the perfect cell, on an atom, so that state might gain up to some tenths of an eV by relaxing."], "on_the_method": {"known_error": "This sort of defect wasn't checked systematically, but donors' levels deeper than 0.1 eV were 0.4 eV from measured ones on average, and anion vacancies' 0.2 eV."}}, "run_times": {"this_property": ["Our DFT code, r²SCAN DFPT permittivity and Born charges with their ground state (6 atoms, 160 k-points, further k-points of its own for the field's response): 9 s on 16 vCPUs (AMD EPYC).", "Our DFT code, RPA@r²SCAN dielectric matrix at one q-point with its ground state (6 atoms, 3 k-points, 655 empty bands, 150 eV screening cutoff): 29 s on 16 vCPUs (Intel Xeon).", "Our DFT code, DD-RSH-CAM single point (6 atoms, 162 k-points): 97 s on 16 vCPUs (Intel Xeon).", "Our DFT code, DD-RSH-CAM's screened stand-in single point with band energies (6 atoms, 162 k-points, bands at 1 k-point): 3.8 min on 16 vCPUs (Intel Xeon).", "Our DFT code, r²SCAN single point, 2 runs (6 atoms): 5 s (81 k-points) and 14 s (320 k-points) on 4 vCPUs (AMD EPYC).", "Our DFT code, r²SCAN single point with band energies, 2 runs (6 atoms, 81 k-points): 7 s (bands at 18 k-points) and 14 s (bands at 79 k-points) on 4 vCPUs (AMD EPYC).", "Our DFT code, HSE06 single point with band energies (6 atoms, 162 k-points, bands at 1 k-point): 37 s on 16 vCPUs (AMD EPYC).", "Our DFT code, r²SCAN single point with band energies (6 atoms, 192 k-points, bands at 4 k-points): 12 s on 4 vCPUs (Intel Xeon).", "Our DFT code, r²SCAN DFPT Γ-point phonons, permittivity and Born charges with their ground state (6 atoms, 160 k-points, further k-points of its own for the field's response): 20 s on 16 vCPUs (Intel Xeon).", "pydefect, finite-size charge corrections, 16 runs: 2 to 5 s each on 4 vCPUs, summing to 39 s.", "Its runs, timed or not, include those on the perfect crystal, and the semilocal search for the defect's structures."]}}